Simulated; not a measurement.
{"formula": "CaSn(BO3)2", "space_group": "R-3", "property": "electric field gradients and quadrupole couplings", "method": {"name": "r²SCAN", "program": "dft", "known_error": "In our tests on 74 crystals, 83 quadrupole couplings of various elements lay typically 10% from the measured ones, and within 25% four times in five, though small ones can be far off."}, "notes": ["The gradients are for atoms at rest. Vzz is the tensor's principal value of largest size. A coupling is the size of eQVzz/h, for the isotope's tabulated quadrupole moment Q (Stone, IAEA, INDC(NDS)-0833, 2021).", "Spin–orbit coupling is left out, which can move the gradients at and beside Sn. In our tests it moved some heavy elements' by next to nothing, and Bi's in Bi₂Se₃ by over half.", "The remaining notes are on the crystal's structure and ground state.", "The gap in r²SCAN is typically 20 to 30% too narrow, by our tests."], "caution": "Some of these results are doubtful; see the notes after them.", "values": {"sites": {"Ca": {"Vzz_1e21_V_per_m2": -2.22, "asymmetry": 0.0, "isotope": "43Ca", "quadrupole_coupling_size_MHz": 2.19, "highest_NQR_line_MHz": 0.47}, "Sn": {"Vzz_1e21_V_per_m2": -0.8, "asymmetry": 0.0}, "B": {"Vzz_1e21_V_per_m2": 2.76, "asymmetry": 0.0, "Vzz_axis": "along c", "isotope": "11B", "quadrupole_coupling_size_MHz": 2.71, "highest_NQR_line_MHz": 1.36}, "O": {"Vzz_1e21_V_per_m2": -7.5, "asymmetry": 1.0, "isotope": "17O", "quadrupole_coupling_size_MHz": 4.64, "highest_NQR_line_MHz": 1.23}}}, "structure": {"cell": {"a": 4.867, "c": 16.107}, "sites": [["Ca", "3a", 0, 0, 0], ["Sn", "3b", 0, 0, 0.5], ["B", "6c", 0, 0, 0.2395], ["O", "18f", 0.0291, 0.733, 0.2419]], "relaxed_in": "r²SCAN", "starting_structure": "a measured one from the Crystallography Open Database"}, "ground_state": {"method": "r²SCAN", "program": "dft", "energy_above_hull_meV_per_atom": 0, "magnetic_order": "none"}, "notes_on_the_results": {"notes": ["By Löwdin's projections, B's p orbital along the axis of Vzz holds 0.51 electrons, and the two across it 0.64 each on average. These counts move charge from anions to cations, so they compare only between sites with like neighbours, and to about 0.03 electron. So small an imbalance says little about the gradient.", "Where the asymmetry is near 1, Vzz's sign and axis say little."]}, "run_times": {"this_property": ["r²SCAN single point with electric field gradients (10 atoms, 432 k-points): 4 s on 4 vCPUs (AMD EPYC).", "r²SCAN single point (10 atoms, 432 k-points): 5 s on 4 vCPUs (AMD EPYC).", "Together these used 36 vCPU-seconds."]}}